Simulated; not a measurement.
{"formula": "Fe6CoPt", "space_group": "R-3m", "property": "magnetic ground state among collinear orders", "method": {"name": "r²SCAN", "program": "dft", "known_error": "On metals of V to Ni other than oxides and halides in our tests, it told rightly whether a magnet has a net moment or is an antiferromagnet in 82 of 96, made strong magnets' net moments 14% too large on average, and gave moments to 13 of 22 that have no magnetic order. Its competing phases and elements may have used any of our builds. Put on one zero, their energies agreed within 0.13 meV per atom in nine of ten, but about one magnetic run in fifty ended in another state."}, "notes": ["The moments are spins alone, and a site's is that within a sphere whose radius is about 0.4 of its atom's shortest bond.", "A label such as Fe1 counts that element's sites, in the structure's order.", "The values with spin–orbit coupling rest on a further run, with no atom moved and the spins started along c. All the others leave it out.", "Moments that are too large can reverse the polarisation's sign, as they do in iron.", "r²SCAN puts the magnetic metals Cr, Fe and Co too low in energy beside many of their compounds, so one that has been made can seem unstable, most of all where that element is among its competing phases.", "In our tests r²SCAN made most magnetic metals' net moments too large, a few by over half. A weak moment can be several times too large, and even a large one may not be real."], "caution": "Some of these results are doubtful; see the notes after them.", "values": {"magnetic_order": "ferromagnetic", "kind_of_order_is_decided_in_this_method": true, "net_moment_μB_per_formula_unit": 19.23, "magnetisation_T": 2.29, "site_moments_μB": {"Fe1": 3.05, "Fe2": 2.69, "Fe3": 3.02, "Co": 1.99, "Pt": 0.59}, "spin_polarisation_at_fermi_level_percent": -31, "with_spin_orbit": {"sizes_of_spin_moments_μB": {"Fe": {"from": 2.67, "to": 3.03}, "Co": 1.97, "Pt": 0.58}, "net_spin_moment_μB_per_formula_unit": 19.08}, "without_it_on_the_same_k_points": {"sizes_of_spin_moments_μB": {"Fe": {"from": 2.67, "to": 3.04}, "Co": 1.97, "Pt": 0.58}, "net_spin_moment_μB_per_formula_unit": 19.09}, "list_of_orders": [{"order": "parallel spins", "energy_meV_per_magnetic_atom": 0}, {"order": "spins opposed in none of the Co–Fe1 pairs at 2.43 Å, none of the Fe1–Fe2 pairs at 2.49 Å, none of the Fe2–Fe3 pairs at 2.54 Å and all of the Fe1–Fe2 pairs at 2.61 Å", "energy_meV_per_magnetic_atom": 104}, {"order": "spins opposed in none of the Co–Fe1 pairs at 2.43 Å, 1/3 of the Fe1–Fe2 pairs at 2.49 Å, 1/3 of the Fe2–Fe3 pairs at 2.54 Å and none of the Fe1–Fe2 pairs at 2.61 Å", "energy_meV_per_magnetic_atom": 217}, {"order": "spins opposed in all of the Co–Fe1 pairs at 2.43 Å, all of the Fe1–Fe2 pairs at 2.49 Å, none of the Fe2–Fe3 pairs at 2.54 Å and none of the Fe1–Fe2 pairs at 2.61 Å", "energy_meV_per_magnetic_atom": 233}, {"order": "Co opposed to Fe (spins opposed in all of the Co–Fe1 pairs at 2.43 Å, none of the Fe1–Fe2 pairs at 2.49 Å, none of the Fe2–Fe3 pairs at 2.54 Å and none of the Fe1–Fe2 pairs at 2.61 Å)", "energy_meV_per_magnetic_atom": 237}]}, "structure": {"cell": {"a": 4.105, "c": 20.119}, "sites": [["Fe", "6c", 0, 0, 0.1207], ["Fe", "6c", 0, 0, 0.2505], ["Fe", "6c", 0, 0, 0.3714], ["Co", "3a", 0, 0, 0], ["Pt", "3b", 0, 0, 0.5]], "relaxed_in": "r²SCAN", "starting_structure": "a calculated one from the Alexandria database"}, "ground_state": {"method": "r²SCAN", "program": "dft", "energy_above_hull_meV_per_atom": 17}, "notes_on_the_results": {"notes": ["By their coarse meshes of k-points, the list's energies can be several meV off.", "The polarisation is averaged over about 0.1 eV, and is negative since it favours the minority spin.", "This is the lowest state found from 39 collinear starts. The list's distances and energies, per Fe or Co atom, are from rougher runs with fewer k-points, on the structure relaxed from parallel spins. With the two compared states relaxed and with the full k-points, the best other state lies 103 meV per Fe or Co atom higher. The list leaves out further states, from +254 up."]}}